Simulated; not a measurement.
{"film": "amorphous Ga–Zn oxide (Ga:Zn = 1:5)", "defect": "an oxygen vacancy", "method": "Plane-wave PAW DFT in VASP 6.6.1, with the potentials In_d, Ga_d_GW, Zn, O and H, at 450 eV, in a periodic amorphous cell of about 72 metal atoms, made self-consistent at the one k-point (¼, ¼, ¼). Each run begins with a rough one in PBEsol, which in a charged cell gives a BRMIX warning, as it starts from neutral atoms. Every run is a single point at a structure that r²SCAN relaxed in our DFT code, in a cell that a learned potential had quenched. A defect's structure is a minimum from a search about one site. It needn't be the lowest there, nor its charge the stable one. The cell has one defect for about 100 O, and a uniform background cancels any charge. Its O are matched to the perfect film's by the least movement, which also names any vacant site, and a distance from the defect is from the nearest of that site and its H. r²SCAN and LAK are meta-GGAs, and HSE06 is a screened hybrid. A quadrupole coupling, as NMR sees it, is C_Q = eQV_zz/h, where V_zz is the largest principal value in size of the electric field gradient at the nucleus, with the atoms at rest and no spin. η is that tensor's asymmetry, from 0 to 1, and near 1 the sign of C_Q means little. Q is 2.85783 for ²H, −25.58 for ¹⁷O, 772 for ¹¹⁵In, 107 for ⁷¹Ga and 122 for ⁶⁷Zn, in mb (Pyykkö, Mol. Phys. 116, 1328, 2018), the last good to 8%. The cores are frozen, so their polarisation is left out. The atoms described are any H, any hydroxyl's O, the nearest metal to any H on metal and, where electrons are trapped, the nearby metal or pair of metals whose spheres gain most s electrons in r²SCAN. Beside an H, those must also match the metals that hold the electrons in our DFT code. If that leaves no O or no metal, the most changed one is added, which is that within 4 Å whose 1s level the defect moves most, up or down. In, Ga and Zn count as bonded to O within 2.65, 2.35 and 2.5 Å, and to H within 2.45, 2.2 and 2.25, and H to O within 1.3.", "film's_making": "The film is modelled by 7 cubic, periodic and stoichiometric cells of 150 atoms, with no surface and no hydrogen of their own. A learned potential cooled each from a melt, at 30 K/ps from 1,900 to 700 K, at no pressure. Most compositions were cooled more slowly, but those like this one then tend to crystallise. 1 more of this film's cells was dropped for beginning to crystallise. r²SCAN relaxed the cells to zero pressure, though a cube keeps a shear stress of about 1 GPa, and aged them: it put a vacancy (neutral, and +2) or a proton at each O, or a hydride beside each metal atom, relaxed, undid that and relaxed again, and kept any form that was over 0.04 eV lower with no O–O or metal–metal bond. A wider search can still find lower ones. A sputtered or ALD film isn't made so, and its structure may differ.", "known_errors": "Against PySCF's r²SCAN with all electrons in 11 small molecules, the gradients at In, Ga and Zn were on average 10 to 12% too small with the usual potentials, and 2 to 4% with semicore ones, which free the next s and p shells. With either they were about 4% too small at O, and 3% too large at H. In four cells of amorphous InGaZnO₄, semicore potentials raised In's by 10%, Ga's by 9% and Zn's by 4%. No value here is corrected for that. In five defects' cells with the usual potentials, a cutoff of 600 eV or four k-points moved an element's in r²SCAN by under 1% on average. No larger cell was tried, and no second code has repeated a film.", "lab_check": "Against seven measured couplings of Zn, Ga and O in crystalline oxides and hydroxides, r²SCAN's median miss was 20%, which misses our bar of 15%, LAK's 20% and HSE06's 18%. r²SCAN's were 20 to 26% too small at three Ga, 43% at the one Zn, and up to 17% too large at three O. With semicore potentials, which we tried afterwards, its median miss was 18%. We found none at In or H, or in a film.", "series": "Quadrupole couplings: oxygen vacancies in amorphous Ga–Zn oxide (Ga:Zn = 1:5)", "cell": {"name": "cell 5, site 117", "atoms_with_no_defect": "Ga12 Zn60 O78", "side_Å": 12.34, "film's_density_g/cm³": 5.27}, "charge": "0", "metals_about_the_vacant_site_in_the_perfect_film": "Zn4", "atoms_within_4_Å_of_the_defect_or_described_below,_by_their_numbers_in_this_cell,_xyz_in_Å": "the vacant site: 0.00 0.00 0.00; Zn 56: -0.57 1.02 -1.11; Zn 19: -0.26 0.51 1.55; Zn 52: -0.21 -1.67 0.05; Zn 44: 1.87 0.05 -0.77; O 72: 1.36 1.44 -2.01; O 137: 2.61 0.89 0.78; O 94: -2.33 0.29 -1.65; O 82: -1.23 -2.41 -1.49; Zn 58: -3.07 0.58 0.35; O 117: -0.14 -0.69 3.10; O 134: 0.91 -2.88 1.18; O 95: -1.73 -2.41 1.33; Zn 60: 1.70 2.60 0.99; O 109: -2.25 1.29 2.05; O 79: 2.65 -1.59 -1.19; O 122: 0.39 2.25 2.41; O 140: -1.05 2.86 -1.38; Zn 53: 1.35 -1.87 2.77; Zn 39: -2.86 -2.39 -0.23; Zn 47: -2.14 -1.30 -2.84", "nuclei": [{"nucleus": "¹⁷O of atom 137", "is": "the most changed O within 4 Å", "neighbours_(and_how_many_O_each_metal_has)": "Ga at 1.84 Å (4 O), Zn at 1.90 Å (3 O), Zn at 1.95 Å (4 O)", "from_the_defect_Å": 2.86, "in_the_perfect_film": "Ga at 1.83 Å (4 O), Zn at 1.91 Å (4 O), Zn at 1.94 Å (4 O)", "moved_from_there_Å": 0.07, "in_the_perfect_film_in_r²SCAN": {"C_Q_MHz": 3.37, "η": 0.67}, "C_Q_MHz": {"r²SCAN": 3.47, "LAK": 3.14, "HSE06": 3.66}, "η": {"r²SCAN": 0.79, "LAK": 0.8, "HSE06": 0.81}}, {"nucleus": "⁶⁷Zn of atom 19", "is": "a metal with a share of the trapped electrons", "neighbours": "O at 1.96, 2.05 and 2.19 Å; nearest metal Zn at 2.64 Å", "from_the_defect_Å": 1.65, "in_the_perfect_film": "O at 1.90, 1.93, 1.99 and 2.12 Å; nearest metal Zn at 2.87 Å", "moved_from_there_Å": 0.25, "s_electrons_gained_in_r²SCAN": 0.05, "in_the_perfect_film_in_r²SCAN": {"C_Q_MHz": 23.9, "η": 0.61}, "C_Q_MHz": {"r²SCAN": 18.9, "LAK": 19.7, "HSE06": 19.9}, "η": {"r²SCAN": 0.67, "LAK": 0.7, "HSE06": 0.72}}], "other_atoms_within_4_Å": {"columns": "the atom (and its neighbours), its distance from the defect in Å, C_Q in MHz in the perfect film in r²SCAN, the same here in r²SCAN, LAK and HSE06, and η here in r²SCAN", "rows": ["Zn 56 (3 O, was 4 O) 1.61 32.0 28.2 28.8 29.2 0.19", "Zn 52 (3 O, was 4 O) 1.68 27.1 -16.7 16.8 -17.1 0.91", "Zn 44 (3 O, was 4 O) 2.02 22.5 37.9 38.1 38.2 0.33", "O 72 (GaZn3) 2.82 4.04 4.60 4.26 4.78 0.93", "O 94 (Zn4) 2.87 1.60 2.64 2.52 2.69 0.15", "O 82 (Zn4) 3.09 2.15 1.67 1.53 1.74 0.81", "Zn 58 (4 O) 3.14 21.7 22.8 23.3 23.1 0.88", "O 117 (Zn4) 3.17 -2.56 -2.27 -2.15 -2.36 0.71", "O 134 (Zn4) 3.24 1.91 2.23 2.12 2.27 0.28", "O 95 (Zn4) 3.25 3.21 2.64 2.49 2.71 0.73", "Zn 60 (4 O) 3.26 29.1 28.4 28.9 28.8 0.61", "O 109 (GaZn3) 3.30 3.42 3.90 3.70 4.03 0.78", "O 79 (GaZn2) 3.31 5.08 5.27 4.94 5.42 0.35", "O 122 (GaZn3) 3.32 2.80 3.23 3.04 3.37 0.77", "O 140 (Zn4) 3.35 -2.22 2.64 2.56 2.67 0.43", "Zn 53 (3 O) 3.61 52.0 51.7 52.6 52.3 0.27", "Zn 39 (4 O) 3.73 13.7 13.7 14.1 14.0 0.56", "Zn 47 (4 O) 3.79 19.1 19.2 19.5 19.6 0.94"]}, "run_times": ["r²SCAN ground state, with core levels and field gradients, in VASP, 2 runs (149 to 150 atoms): 395 to 434 s each on 16 vCPUs (AMD EPYC, Intel Xeon).", "LAK ground state, with core levels and field gradients, in VASP (149 atoms): 382 s on 16 vCPUs (Intel Xeon).", "HSE06 ground state, with core levels and field gradients, in VASP (149 atoms): 3,094 s on 16 vCPUs (AMD EPYC)."]}